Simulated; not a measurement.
{"formula": "AgPb(SeO3)2", "space_group": "C2/c", "property": "magnetic ground state among collinear orders", "method": {"name": "r²SCAN", "program": "dft", "known_error": "On insulators without a U in our tests, it told rightly whether a magnet has a net moment or is an antiferromagnet in 124 of 135, missed measured ordered moments by 0.4 μB on average, and gave an order to 9 of 22 that really have none. Its competing phases and elements may have used any of our builds. Put on one zero, their energies agreed within 0.13 meV per atom in nine of ten, but about one magnetic run in fifty ended in another state."}, "notes": ["The moments are spins alone, and a site's is that within a sphere whose radius is about 0.4 of its atom's shortest bond.", "A label such as O1 counts that element's sites, in the structure's order.", "The values with spin–orbit coupling rest on a further run, with no atom moved and the spins started along c. All the others leave it out."], "caution": "Some of these results are doubtful; see the notes after them.", "values": {"magnetic_order": "antiferromagnetic", "kind_of_order_is_decided_in_this_method": true, "net_moment_μB_per_formula_unit": 0.0, "site_moments_μB": {"Ag": [0.42, -0.42], "O1": [0.11, -0.11], "O3": [0.09, -0.09]}, "with_spin_orbit": {"sizes_of_spin_moments_μB": {"Ag": 0.42}}, "without_it_on_the_same_k_points": {"sizes_of_spin_moments_μB": {"Ag": 0.42}}, "list_of_orders": [{"order": "the ground state's order (spins opposed in none of the Ag–Ag pairs at 4.27 Å, all at 5.68 Å and all at 7.04 Å)", "energy_meV_per_magnetic_atom": -8.0}, {"order": "spins opposed in half of the Ag–Ag pairs at 4.27 Å, none at 5.68 Å and half at 7.04 Å", "energy_meV_per_magnetic_atom": -6.8}, {"order": "spins opposed in all of the Ag–Ag pairs at 4.27 Å, all at 5.68 Å and none at 7.04 Å", "energy_meV_per_magnetic_atom": -5.2}, {"order": "spins opposed in none of the Ag–Ag pairs at 4.27 Å, half at 5.68 Å and half at 7.04 Å", "energy_meV_per_magnetic_atom": -5.2}, {"order": "parallel spins", "energy_meV_per_magnetic_atom": 0}]}, "structure": {"cell": {"a": 8.48, "b": 11.212, "c": 7.493, "beta": 113.18}, "sites": [["Ag", "4e", 0, 0.0902, 0.25], ["Pb", "4e", 0, 0.7214, 0.25], ["Se", "8f", 0.2077, 0.4213, 0.2956], ["O", "8f", 0.0849, 0.1191, 0.5562], ["O", "8f", 0.1911, 0.3335, 0.1078], ["O", "8f", 0.2364, 0.4377, 0.724]], "relaxed_in": "r²SCAN", "starting_structure": "a calculated one from the Alexandria database"}, "ground_state": {"method": "r²SCAN", "program": "dft", "energy_above_hull_meV_per_atom": 58}, "notes_on_the_results": {"notes": ["By their coarse meshes of k-points, the list's energies can be several meV off.", "Spins are parallel out to 4.26 Å, and opposed in all of the Ag–Ag pairs at 5.69 Å and in all at 7.03 Å. The spins form alternating (100) layers, 3.9 Å apart.", "This is the lowest state found from 11 collinear starts. The list's distances and energies, per Ag, are from rougher runs with fewer k-points, on the structure relaxed from parallel spins. With the two compared states relaxed and with the full k-points, this state lies 8.3 meV per Ag below parallel spins. The list leaves out further states, from −3.3 up.", "The ground state's band edges weren't searched for again with spin–orbit coupling, so its gap with that may be too wide.", "Without a U, the gap in r²SCAN of a compound with moments on an open d shell can be several times too narrow."]}}